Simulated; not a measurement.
{"subject": "Diffusion of one Sb adatom on graphene", "series": ["Adatoms on graphene, in which the adatom changes", "Sb adatoms on free-standing monolayers, in which the monolayer changes"], "substrate": "The cell has C₅₀ and one adatom, in 12.27 × 12.27 Å at 60°, and is 15.5 Å high. The sheet is free-standing, with no atom held, and its unstrained r²SCAN+rVV10 lattice constant is 2.455 Å. The clean slab was relaxed in each semilocal method, also from one random shake, which found nothing lower by over 0.02 eV.", "method": {"r²SCAN+rVV10": "Plane-wave PAW in our DFT code, with a cutoff of 450 eV (the middle of a smooth one), 4 × 4 k-points centred on Γ, Gaussian smearing of 0.05 eV extrapolated to zero, and a dipole correction. Spin is collinear, with a free moment. Each site and saddle is converged to 0.03 eV/Å on DFT's own forces, and each saddle's DFT curvature along its path is negative or nearly zero, unless a doubt says otherwise. Forces had an SCF tolerance of 1e-6 eV an atom, which is looser than the default. Each energy had the default, and the program's search for lower electronic states.", "rev-vdW-DF2": "Converged in the same way at its own lattice constant (+0.4%), with a cutoff of 420 eV. r²SCAN+rVV10's points didn't give its barriers, so it had a search of its own, from those paths.", "PBEsol": "Converged in the same way at its own lattice constant (+0.2%), with a cutoff of 420 eV. r²SCAN+rVV10's points didn't give its barriers, so it had a search of its own, from those paths.", "search": "The learned potential PET-MAD-S v1.6.0 and then PET-OMat-S v1.0.0, corrected to this case's 61 r²SCAN+rVV10 points, proposed the structures. From 4 unlike places it found 2 sites and traced 3 paths between sites. Exchange with the surface's atoms isn't covered. Every energy here is DFT's, but which sites a saddle joins, and the stability of each point in other directions, rest on that corrected potential.", "left_out": "The energies have no zero-point or thermal part, and no spin–orbit coupling. The cell is neutral, and the surface has no defects but those named."}, "known_errors": ["Against 87 measured barriers on flat faces, mostly of metals, r²SCAN+rVV10's median error is 26% (0.08 eV), more often too high than too low, which misses our mark of 20%. Between cases that share an adatom or a substrate and differ by over 0.1 eV, it has the right order in 169 of 186 pairs, with a mean error of 47% of the mean difference. The measurements have errors too, and those of different laboratories sometimes differ severalfold. Only 9 of them aren't on metals (Ge(001), Si(001), TiO2(110), graphene), and there the median error is 31% (0.09 eV), or 26% in PBEsol.", "Against 26 measured adsorption energies of metal atoms, nearly all on metals, r²SCAN+rVV10's median error is 26% (0.53 eV; always guessing the measured median gives 15%), and it binds too strongly in 21. That misses our mark of 10%.", "A harder search from other starts, begun on another potential, was made for 10 random cases of this sort. It changed 1 of 8 barriers by over 0.03 eV (+0.03 eV), and 1 more had a value in only one of the searches. Rearranged structures are only met by chance, and it met one over 0.1 eV below the usual search's lowest in none of those cases. In one its lowest site was 0.4 eV (15%) higher.", "In 5 random cases on sheets, a wider cell changed barriers by a mean of 0.01 eV (2% of their mean size) and at most 0.02 eV, and adsorption energies by a mean of 0.03 eV (1% of their mean size) and at most 0.08 eV. In 1 case the larger cell gave no barrier."], "meanings": "An adsorption energy is from the clean slab and the free atom, and is negative where the atom binds. A barrier for hopping is the highest saddle on the lowest route that was found from the adatom's lowest site to a copy of it, less that site's energy. A structure counts as rearranged, and not as a site, if an atom of the slab has left its place, or if the adatom lies over 2 Å below where it would touch the slab from above (by covalent radii).", "doubts": ["Some of these results are doubtful; see the notes after them."], "energies_eV": {"barrier for hopping, in the easiest direction": {"r²SCAN+rVV10": 0.0, "rev-vdW-DF2": 0.001, "PBEsol": 0.001}, "adsorption energy": {"r²SCAN+rVV10": -0.167, "rev-vdW-DF2": -0.181, "PBEsol": -0.041}}, "agreement_between_methods": ["The barrier for hopping spans 0.001 eV among these 3 methods.", "The adsorption energy spans 0.140 eV among these 3 methods, or 108% of their mean size.", "They agree on the sign of each energy that more than one of them gives."], "second_code": "r²SCAN+rVV10 single points in VASP, on our DFT code's structures in that functional, at 600 eV and with its own PAW datasets, put the barrier for hopping in the easiest direction at 0.000 eV. That is +0.000 eV from our DFT code's, and VASP's largest force on a free atom is 0.03 eV/Å.", "rates_per_second": {"about": "At 25, 100, 250 and 400 °C, for crossing one copy of that saddle from the site that its barrier counts from, by transition-state theory with no tunnelling or recrossing. The prefactors haven't been checked against measurements, and an error of 0.1 eV in a barrier changes a rate 49-fold at 25 °C and 5.6-fold at 400 °C.", "hopping, in the easiest direction": {"prefactor": "6.2e12, 7.8e12, 1.1e13, 1.4e13 (assumed to be kT/h, so these rates may be tenfold off or more)", "note": "The barrier is under 3 kT from 25 °C in r²SCAN+rVV10, rev-vdW-DF2 and PBEsol. The motion is then no longer by separate hops, and the rate is only a scale.", "r²SCAN+rVV10": "6.2e12, 7.8e12, 1.1e13, 1.4e13", "rev-vdW-DF2": "6.0e12, 7.5e12, 1.1e13, 1.4e13", "PBEsol": "6.0e12, 7.5e12, 1.1e13, 1.4e13", "fastest_over_slowest": "1, 1, 1, 1"}}, "routes_in_r²SCAN+rVV10": {"barrier for hopping, in the easiest direction": "Routes of this height span the whole plane. On the corrected potential one of them has 4 moves, of 0.7, 0.7, 0.4 and 0.7 Å, and advances by (-1.2, -2.1) Å."}, "sites_and_saddles_in_r²SCAN+rVV10": {"lowest site": {"place": "0.6 Å from a bond's middle", "nearest_neighbours_A": "1 C at 3.69, 1 C at 3.74, 1 C at 3.88, 1 C at 3.98, 1 C at 4.11, 1 C at 4.16, 1 C at 4.20, 1 C at 4.30", "height_over_the_clean_slab's_outermost_atom_A": 3.59, "most_displaced_atom_of_the_slab": "C, by 0.02 Å", "adatom's_Bader_charge_e": 0.02, "adatom's_Hirshfeld_moment_muB": 2.86, "cell's_moment_muB": 3.0, "change_in_the_work_function_eV": 0.08, "atoms_around_the_adatom_A": "Sb 0.00 0.00 0.00; C -0.22 -0.76 -3.60; C 1.01 -0.05 -3.60; C -1.45 -0.05 -3.60; C 1.01 1.37 -3.60; C -1.45 1.37 -3.60; C -0.22 2.08 -3.59"}, "saddle of the hop": {"energy_over_the_lowest_site_eV": 0.0, "place": "0.3 Å from a bond's middle", "nearest_neighbours_A": "1 C at 3.69, 1 C at 3.74, 1 C at 3.97, 1 C at 4.07, 1 C at 4.12, 1 C at 4.21, 1 C at 4.28, 1 C at 4.33", "height_over_the_clean_slab's_outermost_atom_A": 3.62, "most_displaced_atom_of_the_slab": "C, by 0.02 Å", "adatom's_Bader_charge_e": 0.02, "adatom's_Hirshfeld_moment_muB": 2.86, "cell's_moment_muB": 3.0, "change_in_the_work_function_eV": 0.07, "adatom's_rough_share_of_the_motion_along_the_path": 0.97, "atoms_around_the_adatom_A": "Sb 0.00 0.00 0.00; C 0.62 -0.06 -3.63; C -0.61 0.64 -3.63; C 0.62 -1.48 -3.63; C -1.84 -0.06 -3.63; C 1.84 0.64 -3.63"}}, "in_the_other_searches": {"rev-vdW-DF2": {"lowest site": {"place": "a hexagon's centre", "nearest_neighbours_A": "1 C at 3.86, 1 C at 3.87, 1 C at 3.88, 2 C at 3.90, 1 C at 3.91, 1 C at 4.55, 1 C at 4.57, 1 C at 4.58, 1 C at 4.61, 1 C at 4.62, 1 C at 4.63", "size_of_the_adatom's_moment_muB": 2.85}, "saddle of the easiest hop": {"place": "0.4 Å from a bond's middle", "nearest_neighbours_A": "1 C at 3.66, 1 C at 3.73, 1 C at 3.89, 1 C at 4.03, 1 C at 4.12, 1 C at 4.18, 1 C at 4.25, 1 C at 4.26", "size_of_the_adatom's_moment_muB": 2.85}}, "PBEsol": {"lowest site": {"place": "a hexagon's centre", "nearest_neighbours_A": "1 C at 3.92, 1 C at 3.93, 1 C at 3.95, 1 C at 3.96, 1 C at 3.98, 1 C at 3.99, 1 C at 4.60, 1 C at 4.61, 1 C at 4.65, 1 C at 4.67, 1 C at 4.70", "size_of_the_adatom's_moment_muB": 2.87}, "saddle of the easiest hop": {"place": "0.5 Å from the site above C", "nearest_neighbours_A": "1 C at 3.72, 2 C at 3.89, 1 C at 4.15, 1 C at 4.21, 1 C at 4.22, 1 C at 4.37, 1 C at 4.45", "size_of_the_adatom's_moment_muB": 2.87}}}, "clean_surface": {"work_function_eV": {"r²SCAN+rVV10": 4.27, "rev-vdW-DF2": 4.4, "PBEsol": 4.31}}, "free_atom": {"moment_muB": {"r²SCAN+rVV10": 3.0, "rev-vdW-DF2": 3.0, "PBEsol": 3.0}}, "notes_on_the_results": {"doubts": ["A barrier this small isn't resolved, and says only that the surface is flat to within about 0.01 eV.", "The search in rev-vdW-DF2 ended with a site or path that DFT hadn't converged and that might change a barrier."]}, "run_times": ["r²SCAN+rVV10 scan of a sheet's lattice constant in our DFT code (2 atoms): 6 s on 8 vCPUs (AMD EPYC).", "r²SCAN+rVV10 relaxation of a clean slab in our DFT code (50 atoms): 67 s on 16 vCPUs (AMD EPYC).", "search for sites and paths on the learned potential PET-MAD-S v1.6.0 (51 atoms): 67 s on 8 vCPUs (AMD EPYC).", "r²SCAN+rVV10 single points that steer the search in our DFT code, 4 runs (51 atoms): 131 to 322 s each on 16 vCPUs (AMD EPYC, AMD EPYC 9755, Intel Xeon, Intel Xeon Platinum 8488C).", "search for sites and paths on the learned potential PET-OMat-S v1.0.0, corrected to the DFT points so far, 25 runs (51 atoms): 98 to 540 s each on 8 vCPUs (AMD EPYC, Intel Xeon).", "r²SCAN+rVV10 points that settle a minimum, and its search for lower states, in our DFT code, 5 runs (51 atoms): 303 to 1,273 s each on 16 vCPUs (AMD EPYC 9755, Intel Xeon).", "r²SCAN+rVV10 points that settle a saddle, and its search for lower states, in our DFT code, 3 runs (51 atoms): 460 to 736 s each on 16 vCPUs (AMD EPYC, Intel Xeon).", "r²SCAN+rVV10 single point of a clean slab, with the search for lower states, in our DFT code (50 atoms): 53 s on 16 vCPUs (AMD EPYC).", "r²SCAN+rVV10 states of a free atom in our DFT code (1 atoms): 40 s on 8 vCPUs (AMD EPYC).", "r²SCAN+rVV10 single points for the adatom's vibrations in our DFT code, 2 runs (51 atoms): 284 to 411 s each on 16 vCPUs (AMD EPYC 9755, Intel Xeon).", "rev-vdW-DF2 scan of a sheet's lattice constant in our DFT code (2 atoms): 8 s on 8 vCPUs (AMD EPYC).", "rev-vdW-DF2 relaxation of a clean slab in our DFT code, 2 runs (50 atoms): 6 to 47 s each on 16 vCPUs (AMD EPYC).", "rev-vdW-DF2 single point of a clean slab, with the search for lower states, in our DFT code (50 atoms): 43 s on 16 vCPUs (AMD EPYC).", "rev-vdW-DF2 states of a free atom in our DFT code (1 atoms): 35 s on 8 vCPUs (Intel Xeon).", "rev-vdW-DF2 points that settle a saddle, and its search for lower states, in our DFT code, 8 runs (51 atoms): 139 to 435 s each on 16 vCPUs (AMD EPYC, AMD EPYC 9755, Intel Xeon, Intel Xeon 6975P-C).", "rev-vdW-DF2 points that settle a minimum, and its search for lower states, in our DFT code, 6 runs (51 atoms): 112 to 1,189 s each on 16 vCPUs (AMD EPYC 9755, Intel Xeon, Intel Xeon 6975P-C).", "rev-vdW-DF2 single points that steer the search in our DFT code, 2 runs (51 atoms): 79 to 110 s each on 16 vCPUs (AMD EPYC 9755, Intel Xeon 6975P-C).", "PBEsol scan of a sheet's lattice constant in our DFT code (2 atoms): 5 s on 8 vCPUs (AMD EPYC).", "PBEsol relaxation of a clean slab in our DFT code, 2 runs (50 atoms): 5 to 38 s each on 16 vCPUs (AMD EPYC).", "PBEsol single point of a clean slab, with the search for lower states, in our DFT code (50 atoms): 46 s on 16 vCPUs (AMD EPYC).", "PBEsol states of a free atom in our DFT code (1 atoms): 12 s on 8 vCPUs (AMD EPYC).", "PBEsol points that settle a saddle, and its search for lower states, in our DFT code, 10 runs (51 atoms): 171 to 904 s each on 16 vCPUs (AMD EPYC, AMD EPYC 9755, Intel Xeon, Intel Xeon 6975P-C).", "PBEsol points that settle a minimum, and its search for lower states, in our DFT code, 8 runs (51 atoms): 128 to 731 s each on 16 vCPUs (AMD EPYC, AMD EPYC 9755, Intel Xeon, Intel Xeon 6975P-C).", "PBEsol single points that steer the search in our DFT code, 2 runs (51 atoms): 141 to 415 s each on 16 vCPUs (Intel Xeon)."]}